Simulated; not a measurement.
{"formula": "LaSi", "space_group": "Cmcm", "property": "shifts of the vibrations at Γ with pressure", "method": {"name": "harmonic modes at Γ, from force constants by displacements in r²SCAN, in cells with 2% less and more volume, with the shape and atoms relaxed, in the same magnetic order", "program": "The DFT code, with our own scripts for the modes and their slopes", "known_error": "In our only test on a metal, Sb, the slope was nearly twice the measured one, while in 14 insulators without moments, half of 62 measured slopes, all under 10 cm⁻¹ per GPa, were met within 0.4."}, "notes": ["A Grüneisen parameter is −d ln ν/d ln V, and a slope is that times the frequency over the bulk modulus, both at zero pressure and 0 K.", "In our tests, two codes' Grüneisen parameters differed by up to 0.15 for lines above 170 cm⁻¹, and mostly by up to 0.4 for those from 90 to 150, and none under 90 was compared. For a line near 90 cm⁻¹ that pressure softens fast, they were −5.9 and −4.4.", "In our tests on 20 non-magnetic metals in r²SCAN, 1.5 times the k-points along each axis changed the highest line's Grüneisen parameter by 3% or less in 18, and by 10 and 14% in the other two.", "The k-points can move a metal's low modes far: in our tests a denser mesh raised one by half in one metal, and made a large imaginary one real in another."], "caution": "Some of these results are doubtful; see the notes after them.", "structure": {"cell": {"a": 4.609, "b": 13.468, "c": 6.65}, "sites": [["La", "4c", 0, 0.0517, 0.25], ["La", "4c", 0, 0.7754, 0.25], ["Si", "8f", 0, 0.4089, 0.0639]], "relaxed_in": "r²SCAN", "starting_structure": "a calculated one from the Materials Project"}, "values": {"highest_mode_slope_cm-1_per_GPa": 7.3, "highest_mode_gruneisen_parameter": 1.52, "least_gruneisen_parameter_of_modes_from_50_cm-1": 0.7, "modes": [{"frequency_cm-1": 84, "symmetry": "Ag", "allowed_in": "Raman", "gruneisen_parameter": 0.8, "slope_cm-1_per_GPa": 1.1, "kinetic_energy_and_motion": "La 96%"}, {"frequency_cm-1": 84, "symmetry": "B1u", "allowed_in": "infrared", "gruneisen_parameter": 2.5, "slope_cm-1_per_GPa": 3.1, "kinetic_energy_and_motion": "La 97%"}, {"frequency_cm-1": 87, "symmetry": "B3g", "allowed_in": "Raman", "gruneisen_parameter": 2.0, "slope_cm-1_per_GPa": 2.6, "kinetic_energy_and_motion": "La 98%"}, {"frequency_cm-1": 108, "symmetry": "B1g", "allowed_in": "Raman", "gruneisen_parameter": 1.0, "slope_cm-1_per_GPa": 1.7, "kinetic_energy_and_motion": "La 97%"}, {"frequency_cm-1": 113, "symmetry": "B3u", "allowed_in": "infrared", "gruneisen_parameter": 1.2, "slope_cm-1_per_GPa": 2.1, "kinetic_energy_and_motion": "La 100%"}, {"frequency_cm-1": 117, "symmetry": "Ag", "allowed_in": "Raman", "gruneisen_parameter": 0.7, "slope_cm-1_per_GPa": 1.2, "kinetic_energy_and_motion": "La 99%"}, {"frequency_cm-1": 120, "symmetry": "B1g", "allowed_in": "Raman", "gruneisen_parameter": 1.3, "slope_cm-1_per_GPa": 2.5, "kinetic_energy_and_motion": "La 99%"}, {"frequency_cm-1": 123, "symmetry": "B3g", "allowed_in": "Raman", "gruneisen_parameter": 1.2, "slope_cm-1_per_GPa": 2.4, "kinetic_energy_and_motion": "La 91%"}, {"frequency_cm-1": 128, "symmetry": "B2u", "allowed_in": "infrared", "gruneisen_parameter": 0.9, "slope_cm-1_per_GPa": 1.8, "kinetic_energy_and_motion": "La 99%"}, {"frequency_cm-1": 176, "symmetry": "B2u", "allowed_in": "infrared", "gruneisen_parameter": 2.63, "slope_cm-1_per_GPa": 7.1, "kinetic_energy_and_motion": "Si 83%, La 17%"}, {"frequency_cm-1": 196, "symmetry": "B1u", "allowed_in": "infrared", "gruneisen_parameter": 1.55, "slope_cm-1_per_GPa": 4.7, "kinetic_energy_and_motion": "Si 85%"}, {"frequency_cm-1": 204, "symmetry": "B1u", "allowed_in": "infrared", "gruneisen_parameter": 1.09, "slope_cm-1_per_GPa": 3.4, "kinetic_energy_and_motion": "Si 95%"}, {"frequency_cm-1": 221, "symmetry": "B3g", "allowed_in": "Raman", "gruneisen_parameter": 1.1, "slope_cm-1_per_GPa": 3.7, "kinetic_energy_and_motion": "Si 93%"}, {"frequency_cm-1": 221, "symmetry": "Au", "allowed_in": "neither Raman nor infrared", "gruneisen_parameter": 1.22, "slope_cm-1_per_GPa": 4.1, "kinetic_energy_and_motion": "Si 100%"}, {"frequency_cm-1": 227, "symmetry": "Ag", "allowed_in": "Raman", "gruneisen_parameter": 2.12, "slope_cm-1_per_GPa": 7.4, "kinetic_energy_and_motion": "Si 96%; stretches Si–Si"}, {"frequency_cm-1": 240, "symmetry": "B2g", "allowed_in": "Raman", "gruneisen_parameter": 1.09, "slope_cm-1_per_GPa": 4.0, "kinetic_energy_and_motion": "Si 100%"}, {"frequency_cm-1": 241, "symmetry": "B3u", "allowed_in": "infrared", "gruneisen_parameter": 1.32, "slope_cm-1_per_GPa": 4.9, "kinetic_energy_and_motion": "Si 83%, La 17%"}, {"frequency_cm-1": 249, "symmetry": "B3g", "allowed_in": "Raman", "gruneisen_parameter": 2.05, "slope_cm-1_per_GPa": 7.9, "kinetic_energy_and_motion": "Si 96%; stretches Si–Si"}, {"frequency_cm-1": 254, "symmetry": "B1g", "allowed_in": "Raman", "gruneisen_parameter": 1.08, "slope_cm-1_per_GPa": 4.2, "kinetic_energy_and_motion": "Si 96%"}, {"frequency_cm-1": 311, "symmetry": "B2u", "allowed_in": "infrared", "gruneisen_parameter": 1.64, "slope_cm-1_per_GPa": 7.8, "kinetic_energy_and_motion": "Si 100%; stretches Si–Si"}, {"frequency_cm-1": 311, "symmetry": "Ag", "allowed_in": "Raman", "gruneisen_parameter": 1.52, "slope_cm-1_per_GPa": 7.3, "kinetic_energy_and_motion": "Si 99%; stretches Si–Si"}], "bulk_modulus_GPa": 65, "percent_change_of_axes_for_1_percent_of_volume": {"a": 0.29, "b": 0.5, "c": 0.21}}, "ground_state": {"method": "r²SCAN", "program": "dft", "energy_above_hull_meV_per_atom": 0, "magnetic_order": "ferromagnetic", "kind_of_order_is_decided_in_this_method": false}, "notes_on_the_results": {"notes": ["If it's really a metal, free electrons largely hide the infrared lines.", "Its stability away from Γ isn't settled.", "The remaining notes are on the crystal's structure and ground state.", "The magnetic order is undecided, since a rougher run with opposed spins, which are slight within the atomic spheres, ended near or below parallel spins and wasn't followed up. DFT often gives a metal weak moments that the real one lacks, so this one's may not be real."]}, "run_times": {"this_property": ["r²SCAN relaxation in a fixed cell, 8 runs (8 atoms, 432 k-points, spin-polarised): from 39 s (3 steps) to 64 s (4 steps) on 16 vCPUs, summing to 6.5 min.", "r²SCAN finite-difference Γ-point phonons with their ground state, 3 runs (8 atoms, 432 k-points, spin-polarised): 4.2 to 9.8 min each on 16 vCPUs (Intel Xeon), summing to 19 min.", "Together these used 6.9 vCPU-hours."]}}